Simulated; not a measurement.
{"formula": "Zr8O2N3", "space_group": "C2/m", "property": "plasma frequency and Fermi velocity", "method": {"name": "r²SCAN", "program": "The DFT code and BoltzTraP2 26.3.1", "known_error": "In our tests on 28 metals, its plasma frequencies missed the measured ones by 13% in the median and were mostly too high, most of all in the magnets Fe and FeSn, at 1.7 and 2.6 times the measured."}, "notes": ["BoltzTraP2 interpolated the bands from 2248 irreducible k-points. The sums over the Fermi surface are at 300 K, without spin–orbit coupling. The plasma frequency is Drude's, unscreened. All electrons are taken to have one mean free path λ, which isn't calculated. Correlations that make electrons heavier are left out."], "structure": {"cell": {"a": 10.488, "b": 6.536, "c": 5.626, "beta": 90.71}, "sites": [["Zr", "4i", 0.1213, 0, 0.6718], ["Zr", "4i", 0.3789, 0, 0.3338], ["Zr", "8j", 0.1243, 0.2444, 0.1686], ["O", "4i", 0.2587, 0, 0.9947], ["N", "2a", 0, 0, 0], ["N", "4h", 0, 0.2474, 0.5]], "relaxed_in": "r²SCAN", "starting_structure": "a calculated one from the Alexandria database"}, "values": {"plasma_frequency_eV": 2.7, "rms_fermi_velocity_1e5_m_per_s": 2.96, "resistivity_times_mean_free_path_1e-16_ohm_m2": 21.0, "lowest_plasma_frequency_eV": 2.28, "highest_plasma_frequency_eV": 3.15, "resistivity_times_mean_free_path_along_best_axis_1e-16_ohm_m2": 15.9, "resistivity_times_mean_free_path_along_worst_axis_1e-16_ohm_m2": 28.5}, "ground_state": {"method": "r²SCAN", "program": "dft", "energy_above_hull_meV_per_atom": 49, "magnetic_order": "none"}, "notes_on_the_results": {"notes": ["The plasma frequency is 3.15 eV at 4° from the normal to the bc plane, 2.61 along b and 2.28 at 4° from c, with a root mean square of 2.70.", "The resistivity times λ is 15.9 × 10⁻¹⁶ Ω m² at 5° from the normal to the bc plane, 22.3 along b and 28.5 at 5° from c, with a harmonic mean of 21.0."]}, "run_times": {"this_property": ["r²SCAN single point with band energies, 8 runs (13 atoms, 240 k-points): from 7 s (bands at 105 k-points) to 29 s (bands at 1,124 k-points) on 16 vCPUs (AMD EPYC), summing to 2.5 min.", "BoltzTraP2, band interpolation and Boltzmann transport, 4 runs (13 atoms, 6 bands): from 4 s (105 irreducible k-points) to 19 s (2,248 irreducible k-points) on 4 vCPUs, summing to 33 s.", "Together these used 42 vCPU-minutes."]}}